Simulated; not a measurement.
{"formula": "HfZr5N4", "space_group": "C2/m", "property": "plasma frequency and Fermi velocity", "method": {"name": "r²SCAN", "program": "The DFT code and BoltzTraP2 26.3.1", "known_error": "In our tests on 28 metals, its plasma frequencies missed the measured ones by 13% in the median and were mostly too high, most of all in the magnets Fe and FeSn, at 1.7 and 2.6 times the measured."}, "notes": ["BoltzTraP2 interpolated the bands from 1102 irreducible k-points. The sums over the Fermi surface are at 300 K, without spin–orbit coupling. The plasma frequency is Drude's, unscreened. All electrons are taken to have one mean free path λ, which isn't calculated. Correlations that make electrons heavier are left out."], "structure": {"cell": {"a": 13.977, "b": 3.264, "c": 6.527, "beta": 103.65}, "sites": [["Hf", "2a", 0, 0, 0], ["Zr", "2c", 0, 0, 0.5], ["Zr", "4i", 0.3319, 0, 0.6782], ["Zr", "4i", 0.3339, 0, 0.1549], ["N", "4i", 0.1641, 0, 0.0813], ["N", "4i", 0.4978, 0, 0.7555]], "relaxed_in": "r²SCAN", "starting_structure": "a calculated one from the Alexandria database"}, "values": {"plasma_frequency_eV": 3.33, "rms_fermi_velocity_1e5_m_per_s": 3.6, "resistivity_times_mean_free_path_1e-16_ohm_m2": 17.3, "lowest_plasma_frequency_eV": 2.43, "highest_plasma_frequency_eV": 4.17, "resistivity_times_mean_free_path_along_best_axis_1e-16_ohm_m2": 11.2, "resistivity_times_mean_free_path_along_worst_axis_1e-16_ohm_m2": 30.3}, "ground_state": {"method": "r²SCAN", "program": "dft", "energy_above_hull_meV_per_atom": 52, "magnetic_order": "none"}, "notes_on_the_results": {"notes": ["The plasma frequency is 4.17 eV along b, 3.15 at 13° from c and 2.43 at 13° from the normal to the bc plane, with a root mean square of 3.33. On their own k-mesh, these sums have 0.47 states per eV and atom at the Fermi level.", "The resistivity times λ is 11.2 × 10⁻¹⁶ Ω m² along b, 19.3 at 13° from c and 30.3 at 13° from the normal to the bc plane, with a harmonic mean of 17.3."]}, "run_times": {"this_property": ["r²SCAN single point with band energies, 5 runs (10 atoms, 288 k-points): from 11 s (bands at 384 k-points) to 26 s (bands at 1,102 k-points) on 16 vCPUs (AMD EPYC), summing to 77 s.", "BoltzTraP2, band interpolation and Boltzmann transport, 3 runs (10 atoms): from 2 s (4 bands, 144 irreducible k-points) to 4 s (5 bands, 1,102 irreducible k-points) on 4 vCPUs (AMD EPYC), summing to 9 s.", "Together these used 21 vCPU-minutes."]}}